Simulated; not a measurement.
{"formula": "C12H20N2O5", "space_group": "P-1", "property": "Bader charges", "method": {"name": "r²SCAN+rVV10, with Bader's analysis of the density", "program": "our DFT code", "known_error": "In our tests on over 100 crystals, our DFT code's and VASP's mean charges of an element differed by 0.01 e in the median, and by about 0.3 e at most, in perchlorates, where our DFT code's match a calculation with all the electrons."}, "notes": ["Sites are numbered by element in the order of the structure's list, and are given only where an element's atoms differ by 0.05 e or more.", "A Bader charge is not an oxidation state: in a salt it's usually smaller, and in an alloy it also counts how the atoms share the space.", "Our own script averages the atoms' charges, and gives any maximum of the density on a bond between two like atoms of a non-metal or metalloid to those atoms."], "caution": "The crystal's structure or ground state is in some doubt; see the notes after the results.", "structure": {"cell": {"a": 4.797, "b": 11.391, "c": 11.389, "alpha": 82.84, "beta": 91.94, "gamma": 80.9}, "sites": [["C", "2i", 0.0096, 0.3804, 0.2352], ["C", "2i", -0.0136, 0.8569, 0.4611], ["C", "2i", 0.0518, 0.6178, 0.2886], ["C", "2i", 0.1288, 0.4485, 0.646], ["C", "2i", 0.1435, 0.5739, 0.6748], ["C", "2i", 0.1825, 0.4479, 0.1687], ["C", "2i", 0.2037, 0.5715, 0.1992], ["C", "2i", 0.2791, 0.8402, 0.9427], ["C", "2i", 0.2613, 0.8495, 0.074], ["C", "2i", 0.2997, 0.8297, 0.4945], ["C", "2i", 0.3679, 0.7518, 0.6134], ["C", "2i", 0.4493, 0.7446, 0.1495], ["H", "2i", -0.0012, 0.709, 0.7854], ["H", "2i", 0.1031, 0.2264, 0.5319], ["H", "2i", 0.0409, 0.8547, 0.0979], ["H", "2i", 0.0564, 0.7087, 0.3063], ["H", "2i", 0.1221, 0.0861, 0.4781], ["H", "2i", 0.1609, 0.9208, 0.89], ["H", "2i", 0.1861, 0.7631, 0.9216], ["H", "2i", 0.2537, 0.0491, 0.675], ["H", "2i", 0.2475, 0.7913, 0.6822], ["H", "2i", 0.3326, 0.9319, 0.0938], ["H", "2i", 0.2388, 0.9917, 0.3002], ["H", "2i", 0.3327, 0.2565, 0.875], ["H", "2i", 0.3839, 0.9125, 0.4998], ["H", "2i", 0.4154, 0.585, 0.5466], ["H", "2i", 0.4117, 0.7842, 0.4266], ["H", "2i", 0.4084, 0.2536, 0.3612], ["H", "2i", 0.4429, 0.7558, 0.2431], ["H", "2i", 0.3685, 0.2601, 0.0891], ["H", "2i", 0.4731, 0.583, 0.0699], ["H", "2i", 0.3955, 0.0822, 0.2196], ["O", "2i", -0.0525, 0.9156, 0.3417], ["O", "2i", 0.279, 0.4107, 0.5672], ["O", "2i", 0.3253, 0.4108, 0.086], ["O", "2i", 0.5657, 0.8269, 0.9087], ["O", "2i", 0.4105, 0.028, 0.2945], ["N", "2i", 0.3124, 0.6309, 0.6083], ["N", "2i", 0.3798, 0.6276, 0.1343]], "relaxed_in": "r²SCAN+rVV10", "starting_structure": "a measured one from the Crystallography Open Database"}, "values": {"mean_charges_e": {"C": 0.39, "H": 0.2, "O": -1.22, "N": -1.3}, "charges_of_unlike_sites_e": {"C1": -0.01, "C2": 0.48, "C3": -0.01, "C4": 0.94, "C5": 0.56, "C6": 0.88, "C7": 0.52, "C8": 0.5, "C9": 0.02, "C10": 0.02, "C11": 0.37, "C12": 0.37, "H1": 0.05, "H2": 0.03, "H3": 0.02, "H4": 0.09, "H5": 0.02, "H6": 0.02, "H7": 0.02, "H8": 0.64, "H9": 0.04, "H10": 0.03, "H11": 0.63, "H12": 0.05, "H13": 0.03, "H14": 0.5, "H15": 0.03, "H16": 0.07, "H17": 0.05, "H18": 0.63, "H19": 0.5, "H20": 0.63, "O1": -1.2, "O2": -1.21, "O3": -1.23, "O4": -1.2, "O5": -1.28}, "mean_basin_volumes_Å3": {"C": 8.1, "H": 4.8, "O": 16.9, "N": 12.8}}, "ground_state": {"method": "r²SCAN+rVV10", "program": "our DFT code", "energy_above_hull_meV_per_atom": 154, "magnetic_order": "none"}, "notes_on_the_results": {"notes": ["The remaining notes are on the crystal's structure and ground state.", "The crystal's relaxation moved far from the starting structure.", "Its volume ends 9% smaller than in the measured structure from which it began. The calculation leaves out thermal and zero-point expansion.", "In our tests on crystals of molecules, so narrow a gap in r²SCAN+rVV10 was typically 25 to 40% narrower than HSE06's, which may itself be too narrow."]}, "run_times": {"this_property": ["Our DFT code, r²SCAN+rVV10 single point with Bader charges (78 atoms, 72 k-points): 72 s on 16 vCPUs (Intel Xeon)."]}}